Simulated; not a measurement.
{"formula": "YNbB4", "space_group": "P6/mmm", "property": "orbital make-up of the electronic states", "method": {"name": "r²SCAN, with Löwdin's projections of the states", "program": "our DFT code", "known_error": "In our tests on 61 crystals, our DFT code and VASP agreed within 0.05 eV on a centre and 1 point on a share nine times in ten, but another choice of orbitals often changes a share by 10 to 60% of itself, and typically moves a centre by 0.1 eV, or by 0.3 for an early metal's d and 0.7 for a metal's p."}, "notes": ["Our DFT code projects the states on free atoms' orbitals, made orthogonal by Löwdin's method, and our own script averages over energy, so counts and shares are approximate.", "A shell's centre is the mean energy of the middle 80% of its filled states, over all its element's atoms, and its marks are the means around their 10% and 90% points. Its count includes its share of the bonds, so a formally empty shell has one too.", "Energies are from the Fermi level, and states are counted down to −17 eV. A shell may have gaps between its marks, so its centre is a mean and needn't be a level. Weight in a distant band can pull a mark far out, and the centre too.", "Densities of states are of both spins, and are converged to about 5%, except beside narrow peaks and in dips. Those at the Fermi level are averaged over about 0.1 eV, so beside a steep edge they take in its tail.", "The rest of the states lies in shells that aren't named, such as most elements' outer s, or in no orbital, as between the atoms. Most metals' empty p shells aren't projected on, so their neighbours' counts and shares take in part of that weight.", "The d shell of Y is wide enough to take in part of the neighbours' states, so its weight in the filled states and at the Fermi level can be too high."], "structure": {"cell": {"a": 3.149, "c": 7.277}, "sites": [["Y", "1a", 0, 0, 0], ["Nb", "1b", 0, 0, 0.5], ["B", "4h", "1/3", "2/3", 0.2716]], "relaxed_in": "r²SCAN", "starting_structure": "a calculated one, made by putting other elements into a structure from the Materials Project or the Crystallography Open Database and relaxing it with the learned potential PET-OMat"}, "values": {"filled_shells": {"Y 4d": {"electrons_per_atom": 2.2, "centre_eV": -3.23, "lower_mark_eV": -9.4, "upper_mark_eV": -0.9}, "Nb 4d": {"electrons_per_atom": 4.0, "centre_eV": -4.15, "lower_mark_eV": -9.2, "upper_mark_eV": -1.2}, "B 2p": {"electrons_per_atom": 2.4, "centre_eV": -4.8, "lower_mark_eV": -9.3, "upper_mark_eV": -2.2}}, "states_at_the_fermi_level_per_eV_per_atom": 0.16, "mean_states_per_eV_per_atom_in_ranges_from_the_fermi_level": {"−1.5 to 0 eV": 0.17, "−0.3 to 0 eV": 0.11, "0 to 0.3 eV": 0.19, "0 to 1.5 eV": 0.26}, "shares_at_the_fermi_level_percent": {"Nb 4d": 46, "B 2p": 26, "Y 4d": 24, "the rest": 4}, "states_at_the_fermi_level_per_eV_per_atom_of_its_element": {"Y 4d": 0.24, "Nb 4d": 0.45, "B 2p": 0.063}}, "ground_state": {"method": "r²SCAN", "program": "our DFT code", "energy_above_hull_meV_per_atom": 0, "magnetic_order": "none"}, "notes_on_the_results": {"notes": ["Within 1.5 eV of the Fermi level the density of states, per eV and atom and averaged over about 0.1 eV, is highest (0.38) at the upper end of that range. Within 1.5 eV of the Fermi level it is lowest (0.064) at −0.35 eV."]}, "run_times": {"this_property": ["Our DFT code, r²SCAN single point with density of states (6 atoms, 845 k-points, 5,184-point k-mesh for the density of states): 13 s on 4 vCPUs (AMD EPYC)."]}}